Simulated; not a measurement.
{"formula": "EuSc2Te4", "space_group": "P2/m", "property": "Mössbauer parameters", "of": {"nucleus": "151Eu"}, "method": {"name": "r²SCAN+rVV10", "program": "dft", "known_error": "In our tests its isomer shifts missed 26 measured ones by 1.3 mm/s on average, of a range of 14."}, "notes": ["The parameters are for atoms at rest. Velocities are for the γ ray of 21.54 keV. The coupling is eQVzz, for the ground level's tabulated quadrupole moment Q of +903 mb (Stone, IAEA, INDC(NDS)-0833, 2021).", "The isomer shift is against EuF₃, from the density at the nucleus by a straight line that is fitted to the measured shifts of 26 sites. It spreads the shifts of Eu(II) about half as widely again as they are measured. For Eu(III) it has held only in oxides and a fluoride. Beside Cl and Br, r²SCAN left that ion partly divalent, and its shift 4 mm/s too low. We haven't compared this nucleus's calculated couplings with measured ones.", "Spin–orbit coupling is left out, which can move the gradients at and beside Eu and Te. In our tests it moved some heavy elements' by next to nothing, and Bi's in Bi₂Se₃ by over half.", "The gradients are those of the magnetic state, whose order, uneven filling of the orbitals or slight distortion can give a site a gradient or an asymmetry that the structure's symmetry forbids.", "In a metal, Eu that is really trivalent or of intermediate valence can come out too nearly divalent, with a shift that is several mm/s too low.", "The remaining notes are on the crystal's structure and ground state.", "r²SCAN can make the volume of a compound of divalent Eu 5% too small."], "caution": "The crystal's structure or ground state is in some doubt; see the notes after the results.", "values": {"sites": {"Eu": {"isomer_shift_mm_per_s": -11.1, "quadrupole_coupling_mm_per_s": -5.36, "Vzz_1e21_V_per_m2": -4.26, "asymmetry": 0.48, "Vzz_axis": "towards a neighbouring Te"}}}, "structure": {"cell": {"a": 7.205, "b": 4.237, "c": 7.737, "beta": 107.68}, "sites": [["Eu", "1a", 0, 0, 0], ["Sc", "1f", 0, 0.5, 0.5], ["Sc", "1g", 0.5, 0, 0.5], ["Te", "2m", 0.2452, 0, 0.7228], ["Te", "2n", 0.267, 0.5, 0.2725]], "relaxed_in": "r²SCAN+rVV10", "starting_structure": "a calculated one, made by putting other elements into a structure from the Materials Project or the Crystallography Open Database and relaxing it with the learned potential PET-OMat"}, "ground_state": {"method": "r²SCAN+rVV10", "program": "dft", "energy_above_hull_meV_per_atom": 29, "magnetic_order": "ferromagnetic", "kind_of_order_is_decided_in_this_method": false}, "notes_on_the_results": {"notes": ["No hyperfine field is given, since in our tests at Eu and Gd its contact part was 3 to 8 times the whole measured field.", "The remaining notes are on the crystal's structure and ground state.", "The crystal lies 29 meV per atom above another structure of this formula, one built by analogy in space group Pnma.", "The magnetic order is undecided, since the lowest states are too close to rank with confidence.", "r²SCAN puts europium's filled 4f states too high, which often closes a gap, and then makes its magnetic order unreliable. In that functional the crystal's electrons nearly fill whole bands, so the real one may well be a semiconductor.", "Spin–orbit coupling takes the ground state's density of states at the Fermi level from 0.17 to 0.65 per eV per atom. So large a change may come from a sharp peak, and is then unreliable.", "r²SCAN+rVV10 can choose the wrong magnetic order in a metal."]}, "run_times": {"this_property": ["r²SCAN+rVV10 single point with electric field gradients, 2 runs (7 atoms, spin-polarised): 1.8 min (864 k-points) and 4.5 min (1,760 k-points) on 16 vCPUs (Intel Xeon)."]}}